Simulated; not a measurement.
{"formula": "Ba3MgGa4", "space_group": "Pmmn", "property": "orbital make-up of the electronic states", "method": {"name": "r²SCAN, with Löwdin's projections of the states", "program": "our DFT code", "known_error": "In our tests on 61 crystals, our DFT code and VASP agreed within 0.05 eV on a centre and 1 point on a share nine times in ten, but another choice of orbitals often changes a share by 10 to 60% of itself, and typically moves a centre by 0.1 eV, or by 0.3 for an early metal's d and 0.7 for a metal's p."}, "notes": ["Our DFT code projects the states on free atoms' orbitals, made orthogonal by Löwdin's method, and our own script averages over energy, so counts and shares are approximate.", "A shell's centre is the mean energy of the middle 80% of its filled states, over all its element's atoms, and its marks are the means around their 10% and 90% points. Its count includes its share of the bonds, so a formally empty shell has one too.", "Energies are from the Fermi level, and states are counted down to −17 eV. A shell may have gaps between its marks, so its centre is a mean and needn't be a level. Weight in a distant band can pull a mark far out, and the centre too.", "Densities of states are of both spins, and are converged to about 5%, except beside narrow peaks and in dips. Those at the Fermi level are averaged over about 0.1 eV, so beside a steep edge they take in its tail.", "The rest of the states lies in shells that aren't named, such as most elements' outer s, or in no orbital, as between the atoms. Most metals' empty p shells aren't projected on, so their neighbours' counts and shares take in part of that weight.", "The empty d shell of Ba is projected on for the shares, and not for the counts.", "The d shell of Ba is wide enough to take in part of the neighbours' states, so its weight at the Fermi level can be too high.", "These states are calculated without spin–orbit coupling, which would split Ba 5p."], "values": {"filled_shells": {"Ba 5p": {"electrons_per_atom": 6.0, "centre_eV": -14.33, "lower_mark_eV": -14.7, "upper_mark_eV": -14.0}, "Ga 4s": {"electrons_per_atom": 1.4, "centre_eV": -5.75, "lower_mark_eV": -8.5, "upper_mark_eV": -2.7}, "Ga 4p": {"electrons_per_atom": 2.8, "centre_eV": -1.95, "lower_mark_eV": -6.8, "upper_mark_eV": -0.5}}, "states_at_the_fermi_level_per_eV_per_atom": 0.37, "mean_states_per_eV_per_atom_in_ranges_from_the_fermi_level": {"−1.5 to 0 eV": 0.67, "−0.3 to 0 eV": 0.21, "0 to 0.3 eV": 0.57, "0 to 1.5 eV": 0.54}, "shares_at_the_fermi_level_percent": {"Ba 5d": 54, "Ga 4p": 36, "Ga 4s": 2, "the rest": 8}, "states_at_the_fermi_level_per_eV_per_atom_of_its_element": {"Ba 5d": 0.54, "Ga 4s": 0.018, "Ga 4p": 0.27}}, "structure": {"origin_choice": 2, "cell": {"a": 6.278, "b": 12.783, "c": 6.202}, "sites": [["Ba", "2a", 0.25, 0.25, 0.0562], ["Ba", "4e", 0.25, 0.0094, 0.6876], ["Mg", "2b", 0.25, 0.75, 0.7858], ["Ga", "4e", 0.25, 0.6418, 0.1923], ["Ga", "4f", 0.0182, 0.25, 0.5553]], "relaxed_in": "r²SCAN", "starting_structure": "a calculated one from the Alexandria database"}, "ground_state": {"method": "r²SCAN", "program": "our DFT code", "energy_above_hull_meV_per_atom": 91, "magnetic_order": "none"}, "notes_on_the_results": {"notes": ["Within 1.5 eV of the Fermi level the density of states, per eV and atom and averaged over about 0.1 eV, is highest (1.06) at −1.05 eV. It stays above half of that from −1.68 to −0.43 eV, which reaches beyond those 1.5 eV. Within 1.5 eV of the Fermi level it is lowest (0.18) at −0.15 eV."]}, "run_times": {"this_property": ["Our DFT code, r²SCAN single point with density of states, 2 runs (16 atoms, 108 k-points, 726-point k-mesh for the density of states): 33 s to 2.5 min each on 16 vCPUs.", "Of these, the runs added for the analysis of the shells (methods run: r²SCAN) used 8.8 vCPU-minutes.", "Of these, the runs added for the analysis of the Fermi level (methods run: r²SCAN) used 40 vCPU-minutes.", "A calculation may also rest on runs that weren't added for it."]}}